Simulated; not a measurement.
{"title": "HCl breaking the Si–Ge dimer bond of (*Ge)₂(*GeH)SiH, on Si₀.₅Ge₀.₅(100)-(2×1), with one H on each dimer atom, at site 4", "sort": "cleavage of a dimer bond", "process": "chemical etching, by neutral molecules or atoms in a vacuum, with no ions, light or solvent", "equation": "(*Ge)₂(*GeH)SiH + HCl(g) → (*Ge)₂SiHCl + *GeH₂", "notation": "A star marks an atom that is bound to the rest of the solid, a dot a dangling bond, and (g) one molecule or atom in the gas.", "surface": "Si₀.₅Ge₀.₅(100)-(2×1), with one H on each dimer atom.", "molecules": ["HCl, hydrogen chloride"], "series": [{"series": "A molecule breaks one of a surface atom's bonds (the proton's relay: none; the surface: Si₀.₅Ge₀.₅(100)-(2×1), with one H on each dimer atom; the site: 4; the bond: to *GeH (a dimer bond); the atom's end groups: H; the atom's bonds to the solid: 3)", "what_changes": "the etchant", "here": "HCl"}, {"series": "A molecule breaks one of a surface atom's bonds (the etchant: HCl; the proton's relay: none; the surface: Si₀.₅Ge₀.₅(100)-(2×1), with one H on each dimer atom; the site: 4; the atom's end groups: H; the atom's bonds to the solid: 3; the kind of bond: one to the solid)", "what_changes": "the bond", "here": "to *GeH (a dimer bond)"}, {"series": "A molecule breaks one of a surface atom's bonds (the etchant: HCl; the proton's relay: none; the atom's end groups: H; the atom's bonds to the solid: 3; the kind of bond: one to the solid)", "what_changes": "the surface and its site, and where an atom has unlike bonds the one that breaks", "here": "Si₀.₅Ge₀.₅(100)-(2×1), with one H on each dimer atom; site 4; (*Ge)₂(*GeH)SiH; bond to *GeH (a dimer bond)"}], "method": {"slab": "The slab was cut from the bulk crystal, with 7 atomic layers and an H-capped back. The lowest 2 layers and their H are held. For this record DFT relaxed all but the 32 held atoms of the slab's 80 (Ge₂₈Si₂₈H₂₄), in a periodic cell of 11.07 by 11.07 Å at 90° (1.22 nm²) that is 25 Å high.", "dft": "Plane-wave PAW DFT, with a cutoff of 510 eV (around which the plane waves fade out), a 2×2 mesh of k-points shifted from Γ by 0.5 and 0.5 of a step, Gaussian smearing of 0.01 eV and a dipole correction. Each gas is one molecule in a box, at the same cutoff. Structures were converged on r²SCAN+rVV10's own forces, to 0.03 eV/Å unless a doubt says otherwise, by our optimiser, in which a learned potential only chooses the next point. Each energy is then a single point with a search for lower electronic states, magnetic ones included. The values in HSE06-D3(BJ), rev-vdW-DF2, RPBE and ωB97M-V are such single points on r²SCAN+rVV10's structures, and not those methods' own minima or saddles. RPBE has no dispersion term, so can put a state that dispersion binds, as it does a large adsorbed molecule, far too high.", "search": "Paths were searched with the potential PET-MAD (PET-MAD-S 1.6, learned from r²SCAN without spin), with D3(BJ) added. From 1 choice of reacting atoms it relaxed 108 poses with the bonds half made, tried to climb from 14 of them to saddles, and drove the bonds from 10 other starts, and found 17 paths, repeats included. 4 of the lowest paths were then tried in DFT. The record gives one that runs downhill from the gas if there is one, and otherwise the lowest, preferring those without side reactions. Each saddle has a negative curvature in DFT, and was followed down on both sides. A lower path, or another reaction altogether, may exist. Any barrier between the gas and the path's start wasn't searched for in DFT. Beside those counts, a second search from 27 new starts, with another learned potential, offered DFT two further paths. The lowest product was also sought by a second search, from new starts. DFT also relaxed an adsorbed form that an earlier search had met on this surface, for this step or another. That gave the adsorbed complex.", "zero_point_terms": "They are harmonic, from the vibrations of 10 atoms at and around the reacting bonds, with all the others held.", "warnings": "The optimiser's points go through the program's interface for dynamics, which can warn of a trajectory's energy whenever the search jumps to an unrelated structure. A real change of electronic state at a given structure shows against its single point, and is then listed as a doubt."}, "known_errors": ["Where 17 saddles from the same search were set against experiments, mostly for small molecules on silicon and metals, r²SCAN+rVV10's energy from the gas was off by 0.38 eV on average (70% of their mean size), and too low in 16. Against seven measured activation energies of eliminations from silanes, halodisilanes and germanes in the gas, r²SCAN+rVV10 with zero-point terms was off by 0.18 eV on average (8%), and missed our mark on the changes between like reactions (0.28 eV off, or about 100% of their mean size). On those molecules ωB97M-V (7%) and CCSD(T) (5%) met our marks. The highest step of one atom's removal didn't predict the measured activation energies of eight whole etches of Si and SiO₂, and missed our mark. Three of those, all by halogens or their atoms, had a stage for which no path to a stable product was found, and the other five were off by 0.8 eV on average (about 80%).", "In a random 44 steps with a whole barrier, a harder search from another seed moved that by a mean 0.04 eV (3%), and lowered no highest saddle by over 0.05 eV, but in two it found only a barrier 0.3 or 0.5 eV (5 or 48%) higher. Of eight with a partial or stray path, it lowered one by 1.05 eV (75% of those barriers' mean). Of 11 with no barrier, it gave a saddle in one. ", "Energies are electronic ones, extrapolated to no smearing, with no zero-point, thermal or entropy terms and no spin–orbit coupling. They hold for this slab and coverage, and the slab's size wasn't varied for this case."], "doubts": ["The alloy is one random arrangement, with each layer half Ge and every dimer Si–Ge, whereas Ge gathers at a real face."], "reacting_bonds": {"mechanism_searched": "The reacting Si atom gains Cl, and the Ge atom from which it parts gains H.", "site_and_mechanism": "directly", "bonds_to_form": ["Si53–Cl81", "Ge50–H82"], "bonds_to_break": ["Cl81–H82", "Si53–Ge50"]}, "outcome": "One saddle was found on the path.", "values": [{"quantity": "barrier", "definition": "The energy of the saddle less that of the adsorbed complex. The path itself starts 0.06 eV above the latter, and no barrier between those two was calculated.", "eV": {"r²SCAN+rVV10": 1.37, "HSE06-D3(BJ)": 1.51, "rev-vdW-DF2": 1.26, "RPBE": 1.42, "ωB97M-V": 1.62}, "agreement": "The slab's 4 methods with dispersion span 0.36 eV, or 26% of r²SCAN+rVV10's value.", "zero_point_term_to_add_eV": {"r²SCAN+rVV10": -0.06}}, {"quantity": "saddle's energy from the gas", "definition": "The energy of the saddle less that of the reactants apart. It's negative where the saddle lies below the gas's level.", "eV": {"r²SCAN+rVV10": 1.17, "HSE06-D3(BJ)": 1.26, "rev-vdW-DF2": 1.07, "RPBE": 1.56, "ωB97M-V": 1.4}, "agreement": "The slab's 4 methods with dispersion agree on the sign, and span 0.33 eV, or 28% of r²SCAN+rVV10's value. RPBE, without dispersion, has the same sign as r²SCAN+rVV10.", "zero_point_term_to_add_eV": {"r²SCAN+rVV10": -0.03}}, {"quantity": "reverse barrier", "definition": "The energy of the saddle less that of the path's end.", "eV": {"r²SCAN+rVV10": 2.03, "HSE06-D3(BJ)": 2.1, "rev-vdW-DF2": 1.85, "RPBE": 1.9, "ωB97M-V": 2.32}, "agreement": "The slab's 4 methods with dispersion span 0.47 eV, or 23% of r²SCAN+rVV10's value.", "zero_point_term_to_add_eV": {"r²SCAN+rVV10": -0.09}}, {"quantity": "largest rise", "definition": "Each method's own largest rise from one state to a later one, between the reactants and the products, among the states that it calculated. In r²SCAN+rVV10 it's from the adsorbed complex to the saddle.", "eV": {"r²SCAN+rVV10": 1.37, "HSE06-D3(BJ)": 1.51, "rev-vdW-DF2": 1.26, "RPBE": 1.56, "ωB97M-V": 1.62}, "agreement": "The slab's 4 methods with dispersion span 0.36 eV, or 26% of r²SCAN+rVV10's value.", "zero_point_term_to_add_eV": {"r²SCAN+rVV10": -0.06}}, {"quantity": "adsorption energy", "definition": "The energy of the adsorbed complex less that of the reactants apart. It's negative where the gas binds, before it reacts. Only places near the reacting sites were searched.", "eV": {"r²SCAN+rVV10": -0.2, "HSE06-D3(BJ)": -0.25, "rev-vdW-DF2": -0.19, "RPBE": 0.14, "ωB97M-V": -0.22}, "agreement": "The slab's 4 methods with dispersion agree on the sign, and span 0.06 eV, or 30% of r²SCAN+rVV10's value. RPBE, without dispersion, has the opposite sign to r²SCAN+rVV10.", "zero_point_term_to_add_eV": {"r²SCAN+rVV10": 0.03}}, {"quantity": "reaction energy", "definition": "The energy of the path's end less that of the reactants apart. It's negative where the step releases energy. The product is the minimum in which this path ends, and may not be the lowest.", "eV": {"r²SCAN+rVV10": -0.85, "HSE06-D3(BJ)": -0.85, "rev-vdW-DF2": -0.77, "RPBE": -0.34, "ωB97M-V": -0.92}, "agreement": "The slab's 4 methods with dispersion agree on the sign, and span 0.15 eV, or 18% of r²SCAN+rVV10's value. RPBE, without dispersion, has the same sign as r²SCAN+rVV10.", "zero_point_term_to_add_eV": {"r²SCAN+rVV10": 0.06}}], "rate_constants": {"about": "log₁₀ of rates in s⁻¹ over one saddle at one site, by harmonic transition-state theory. Each takes its method's energies, and r²SCAN+rVV10's quantum vibrations of the atoms that the zero-point terms cover, with those under 50 cm⁻¹ raised to that. The spread is that of the methods with dispersion. It isn't the whole error, since tunnelling, other paths, anharmonic motion and the other atoms' entropy are left out. None is given where a barrier is too low for the theory, or from a molecule that the method binds by under 3kT. They haven't been checked against measurements, and aren't rates of growth or etching.", "tables": [{"of": "From the gas over the saddle. It's for a free site and an ideal gas at 1 Torr, and holds while adsorbed molecules mostly desorb again. None is given where they would mostly fill the site.", "rates": [{"celsius": 25, "log10_per_second": {"r²SCAN+rVV10": -16.4, "HSE06-D3(BJ)": -17.8, "rev-vdW-DF2": -14.7, "RPBE": -22.9, "ωB97M-V": -20.2}, "spread_in_decades": 5.5}, {"celsius": 250, "log10_per_second": {"r²SCAN+rVV10": -8.0, "HSE06-D3(BJ)": -8.8, "rev-vdW-DF2": -7.0, "RPBE": -11.7, "ωB97M-V": -10.1}, "spread_in_decades": 3.1}, {"celsius": 600, "log10_per_second": {"r²SCAN+rVV10": -3.4, "HSE06-D3(BJ)": -3.8, "rev-vdW-DF2": -2.8, "RPBE": -5.6, "ωB97M-V": -4.7}, "spread_in_decades": 1.9}]}, {"of": "From the adsorbed complex over the saddle. The molecule can desorb instead, so this doesn't rank gases by how readily they react.", "rates": [{"celsius": 25, "log10_per_second": {"r²SCAN+rVV10": -10.1, "HSE06-D3(BJ)": -12.4, "rev-vdW-DF2": -8.2, "RPBE": null, "ωB97M-V": -14.3}, "spread_in_decades": 6.1}, {"celsius": 250, "log10_per_second": {"r²SCAN+rVV10": -0.6, "HSE06-D3(BJ)": -1.9, "rev-vdW-DF2": 0.5, "RPBE": null, "ωB97M-V": -3.0}, "spread_in_decades": 3.5}]}, {"of": "Backwards from the path's end over the saddle.", "rates": [{"celsius": 25, "log10_per_second": {"r²SCAN+rVV10": -20.2, "HSE06-D3(BJ)": -21.5, "rev-vdW-DF2": -17.2, "RPBE": -18.0, "ωB97M-V": -25.1}, "spread_in_decades": 7.9}, {"celsius": 250, "log10_per_second": {"r²SCAN+rVV10": -5.9, "HSE06-D3(BJ)": -6.7, "rev-vdW-DF2": -4.2, "RPBE": -4.7, "ωB97M-V": -8.7}, "spread_in_decades": 4.5}, {"celsius": 600, "log10_per_second": {"r²SCAN+rVV10": 1.7, "HSE06-D3(BJ)": 1.3, "rev-vdW-DF2": 2.7, "RPBE": 2.4, "ωB97M-V": 0.0}, "spread_in_decades": 2.7}]}]}, "notes": ["A separate search over sites and conformers found no product of this equation alone that lies more than 0.05 eV below this path's."], "states": {"about": "All of these are r²SCAN+rVV10's, unless a key names another method. An atom's number is its place in the cell, and a bonded neighbour is any atom within about 1.3 times the sum of the covalent radii, which at a saddle can be a mere contact. Energies count from the surface before the step, with any arriving gas far away. An imaginary wavenumber is from DFT's curvature along a direction that the optimiser's model gave, so its size is a lower limit. Stiff vibrations are the harmonic ones above 1300 cm⁻¹, of the atoms around the reacting bonds alone. Bader's charges are left out where their basins were doubtful, and on a slab with covalent bonds between like atoms, where their signs can mislead. Löwdin's are on another scale, and are too positive by the electrons that their orbitals miss, as their mean shows. A slab's gap and edges are those of the whole thin slab at its k-points, surface states and underside included, so they aren't the material's own. Those points omit Γ, so they can overstate even the slab's gap, and serve only to compare states. Where a molecule has no bound empty level, its LUMO is a state of its box. The dipole is the whole cell's, and is positive where its positive end is on top.", "in_order": [{"state": "the surface before the step", "is": "a minimum", "lengths_Å": {"Si53–Ge50": 2.44}, "stiff_vibrations_per_cm": [2062, 2161], "bonded_neighbours_Å": {"Ge50": "H74 1.54, Si47 2.40, Si42 2.41, Si53 2.44", "Si53": "H77 1.49, Ge46 2.38, Ge45 2.39, Ge50 2.44"}, "loewdin_charges_e": {"Ge50": 0.02, "Si53": 0.23, "mean of all atoms": 0.03}, "gap_eV": {"r²SCAN+rVV10": 1.68, "HSE06-D3(BJ)": 2.07}, "band_edges_from_the_vacuum_eV": {"r²SCAN+rVV10": {"highest_filled": -5.06, "lowest_empty": -3.38}, "HSE06-D3(BJ)": {"highest_filled": -5.27, "lowest_empty": -3.2}}, "dipole_e_Å": 0.01}, {"state": "the arriving gas", "is": "a molecule of HCl", "lengths_Å": {"Cl81–H82": 1.28}, "stiff_vibrations_per_cm": [2972], "bonded_neighbours_Å": {"Cl81": "H82 1.28", "H82": "Cl81 1.28"}, "loewdin_charges_e": {"Cl81": -0.19, "H82": 0.28, "mean of all atoms": 0.05}, "homo_lumo_gap_eV": {"r²SCAN+rVV10": 7.77, "HSE06-D3(BJ)": 8.29}}, {"state": "the adsorbed complex", "is": "a minimum off the path, the lowest that was found with the gas whole, which may lie at another site", "energy_eV": -0.2, "lengths_Å": {"Cl81–H82": 1.29, "H82–H78": 1.85, "H82–Ge54": 2.9}, "stiff_vibrations_per_cm": [2063, 2183, 2774], "bonded_neighbours_Å": {"Ge54": "H78 1.55, Si43 2.40, Si55 2.45, Ge46 2.44", "H78": "Ge54 1.55", "Cl81": "H82 1.29", "H82": "Cl81 1.29"}, "loewdin_charges_e": {"Ge54": 0.04, "H78": -0.05, "Cl81": -0.18, "H82": 0.26, "mean of all atoms": 0.03}, "gap_eV": {"r²SCAN+rVV10": 1.67, "HSE06-D3(BJ)": 2.07}, "dipole_e_Å": -0.06}, {"state": "the path's start", "is": "a minimum", "energy_eV": -0.14, "lengths_Å": {"Si53–Cl81": 4.09, "Ge50–H82": 3.15, "Cl81–H82": 1.28, "Si53–Ge50": 2.45}}, {"state": "the saddle", "is": "a saddle", "energy_eV": 1.17, "lengths_Å": {"Si53–Cl81": 3.11, "Ge50–H82": 1.8, "Cl81–H82": 1.93, "Si53–Ge50": 2.99}, "angles_deg": {"H82–Cl81–Si53": 29, "Ge50–Si53–Cl81": 64, "Cl81–H82–Ge50": 121, "Si53–Ge50–H82": 30}, "imaginary_wavenumber_per_cm": 619, "stiff_vibrations_per_cm": [1472, 2104, 2208], "bonded_neighbours_Å": {"Ge50": "H74 1.53, H82 1.80, Si42 2.39, Si47 2.39", "Si53": "H77 1.48, H82 1.69, Ge46 2.38, Ge45 2.39", "Cl81": "none", "H82": "Si53 1.69, Ge50 1.80"}, "loewdin_charges_e": {"Ge50": 0.24, "Si53": 0.4, "Cl81": -0.53, "H82": 0.04, "mean of all atoms": 0.03}, "gap_eV": {"r²SCAN+rVV10": 1.67, "HSE06-D3(BJ)": 2.1}, "dipole_e_Å": -0.48}, {"state": "the path's end", "is": "a minimum", "energy_eV": -0.85, "lengths_Å": {"Si53–Cl81": 2.07, "Ge50–H82": 1.52, "Cl81–H82": 2.7, "Si53–Ge50": 4.38}, "stiff_vibrations_per_cm": [2067, 2146, 2170], "bonded_neighbours_Å": {"Ge50": "H82 1.52, H74 1.54, Si47 2.38, Si42 2.39", "Si53": "H77 1.49, Cl81 2.07, Ge46 2.38, Ge45 2.39", "Cl81": "Si53 2.07", "H82": "Ge50 1.52"}, "loewdin_charges_e": {"Ge50": 0.12, "Si53": 0.53, "Cl81": -0.23, "H82": -0.01, "mean of all atoms": 0.03}, "gap_eV": {"r²SCAN+rVV10": 1.71, "HSE06-D3(BJ)": 2.11}, "dipole_e_Å": -0.1}]}, "structures": {"about": "Positions in Å of the reacting groups and the atoms that hold them, with the vacuum along +z. The minima and saddles are r²SCAN+rVV10's. The slab is periodic in its plane, so two bonded atoms may be printed a cell apart.", "the path's start": "Si42 6.98 6.83 13.84; Ge45 9.63 4.23 13.84; Ge46 12.36 6.99 13.93; Si47 9.79 9.61 13.92; Ge50 8.79 7.78 15.11; Si53 10.52 6.05 15.12; H74 8.35 8.14 16.54; H77 10.85 5.64 16.52; Cl81 11.01 8.36 18.45; H82 10.18 7.54 17.92", "the saddle": "Si42 6.94 6.79 13.79; Ge45 9.61 4.24 13.83; Ge46 12.41 7.01 13.98; Si47 9.81 9.66 13.95; Ge50 8.55 7.97 15.10; Si53 10.69 5.88 15.19; H74 8.01 8.30 16.50; H77 11.01 5.27 16.50; Cl81 11.00 8.20 17.23; H82 9.97 7.22 15.92", "the path's end": "Si42 6.95 6.88 13.85; Ge45 9.65 4.19 13.86; Ge46 12.39 6.98 13.94; Si47 9.75 9.66 13.91; Ge50 8.19 8.41 15.21; Si53 11.28 5.30 15.21; H74 7.16 9.41 15.75; H77 12.32 4.27 15.47; Cl81 10.63 5.83 17.10; H82 8.83 7.73 16.42"}, "run_times": ["search for the step's paths with the learned potential PET-MAD and D3(BJ) (82 atoms): 1,319 s on 16 vCPUs (AMD EPYC).", "starts for a second search with the learned potential PET-MAD and D3(BJ) (82 atoms): 152 s on 8 vCPUs (AMD EPYC).", "searches for saddles and their ends with a learned potential, and not DFT (82 atoms): 14 s on one shared H100.", "single points on a second search's paths with the learned potential PET-MAD and D3(BJ) (82 atoms): 22 s on 4 vCPUs (Intel Xeon).", "r²SCAN+rVV10 relaxation, with the learned potential PET-MAD choosing the steps, 6 runs (80 to 82 atoms): 45 to 191 s each on 16 vCPUs (AMD EPYC, AMD EPYC 9755, Intel Xeon).", "r²SCAN+rVV10 single point, with a search for lower electronic states, 9 runs (80 to 82 atoms): 68 to 161 s each on 16 vCPUs (AMD EPYC, AMD EPYC 9R45, Intel Xeon, Intel Xeon 6975P-C).", "r²SCAN+rVV10 relaxation of a molecule in the DFT code, with the learned potential PET-MAD choosing the steps (2 atoms): 11 s on 8 vCPUs (AMD EPYC).", "r²SCAN+rVV10 single point of a molecule in the DFT code, with a search for lower electronic states (2 atoms): 14 s on 8 vCPUs (AMD EPYC).", "r²SCAN+rVV10 search for saddles and their ends in the DFT code, with the learned potential PET-MAD choosing the steps (82 atoms): 1,934 s on 16 vCPUs (Intel Xeon).", "search for the lowest product with the learned potential PET-MAD and D3(BJ) (82 atoms): 261 s on 16 vCPUs (AMD EPYC).", "first guesses at the step's saddles with the learned potential PET-MAD and D3(BJ) (82 atoms): 216 s on 16 vCPUs (Intel Xeon).", "relaxations with a learned potential, and not DFT (82 atoms): 34 s on one shared H100.", "checks of the proposed structures with the learned potential PET-MAD and D3(BJ) (82 atoms): 18 s on 8 vCPUs (AMD EPYC).", "rev-vdW-DF2 single point of a molecule in the DFT code, with a search for lower electronic states (2 atoms): 8 s on 8 vCPUs (AMD EPYC).", "RPBE single point of a molecule in the DFT code, with a search for lower electronic states (2 atoms): 5 s on 8 vCPUs (AMD EPYC).", "HSE06-D3(BJ) single point of a molecule in the DFT code, with a search for lower electronic states (2 atoms): 11 s on 8 vCPUs (AMD EPYC).", "ωB97M-V single point of a molecule in the DFT code, with a search for lower electronic states (2 atoms): 29 s on 8 vCPUs (AMD EPYC).", "rev-vdW-DF2 single point, with a search for lower electronic states (80 atoms): 64 s on 16 vCPUs (AMD EPYC).", "RPBE single point, with a search for lower electronic states (80 atoms): 60 s on 16 vCPUs (AMD EPYC).", "HSE06-D3(BJ) single point, with a search for lower electronic states (80 atoms): 19 s on one H200.", "ωB97M-V single point, with a search for lower electronic states (80 atoms): 37 s on one H200.", "rev-vdW-DF2 single points on 3 structures in the DFT code, with a search for lower electronic states (82 atoms): 262 s on 16 vCPUs (AMD EPYC 9755).", "RPBE single points on 3 structures in the DFT code, with a search for lower electronic states (82 atoms): 249 s on 16 vCPUs (AMD EPYC 9755).", "HSE06-D3(BJ) single points on 3 structures in the DFT code, with a search for lower electronic states (82 atoms): 54 s on one H100.", "ωB97M-V single points on 3 structures in the DFT code, with a search for lower electronic states (82 atoms): 122 s on one H100.", "r²SCAN+rVV10 force constants by finite differences in the DFT code, 4 runs (80 to 82 atoms): 338 to 1,088 s each on 16 vCPUs (AMD EPYC, AMD EPYC 9755, Intel Xeon).", "r²SCAN+rVV10 force constants by finite differences in the DFT code (2 atoms): 21 s on 8 vCPUs (AMD EPYC)."]}